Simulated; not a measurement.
{"material": "P6₃/mmc C(0001) on P4/mcc TaTe₄(100)", "family": "joints between two conductors", "design": {"substrate": "TaTe4", "film": "C P6_3/mmc", "fit": 1}, "method": "One abrupt interface between two stoichiometric slabs in vacuum, at 0 K, with the film strained to the substrate. Indices are on the axes of each space group's standard setting. Each crystal was relaxed beforehand in r²SCAN+rVV10 in VASP. The learned potential PET-MAD ranked its faces and endings, and with D3 chose the arrangement, and but for magnetic metals and some other magnets set the film's thinning and inner displacements and each slab's far face, which DFT holds as they are. r²SCAN+rVV10 in our DFT code (PAW, 480 eV, dipole correction) relaxed up to 6 Å on each side of the interface, and the same atoms of each slab alone, for up to three pairs of endings. The values are those of the pair with the highest work of separation less the cost of its two cuts, which is the potential's less what the bare slabs gain in DFT.", "check_against_measurements": {"summary": "The works were compared with published values for 30 pairs. The 6 pairs of solid elements, whose values rest on estimated surface energies, were 0.27 J/m² off (root mean square), but the 24 of a metal on a carbide, nitride or boride, mostly measured as liquid drops and then raised by 28% (the median by which the solid metals' calculated surface energies exceed their liquids' measured surface tensions), were 1.3 J/m² too high on average, and their differences hardly beat predicting none (1.15 against 1.26 J/m²). The work functions of 41 faces, nearly all of elements, were 0.31 eV off, and 0.11 eV too low on average. Works between other compounds, and the distance, are unchecked. About a fifth of the library was added after this comparison: most of its magnets, ordered alloys and semimetals, every crystal of over 24 atoms, and those with Pr, Nd or a noble gas.", "properties": {"work of separation": {"bar": "missed, with an error in a change of 1.18 J/m², against a bar of 0.45 and 1.44 for predicting no change", "least_change_taken_as_resolved": "1.45 J/m²"}, "contact potential": {"bar": "missed, with an error in a change of 0.41 eV, against a bar of 0.30 and 0.82 for predicting no change", "least_change_taken_as_resolved": "0.45 eV"}}}, "warnings": ["Nothing tests how far the two crystals would react in time, or whether this interface could be grown. Other faces, endings or oxygen contents can give very different values."], "caution": "Some of these results are doubtful; see the notes after them.", "substrate": {"formula": "TaTe4", "space_group": "P4/mcc", "lattice_lengths_A": [6.552, 6.552, 6.866], "face": "(100)", "cells_in_the_ending": 1, "outer_planes_before_relaxing": "Te₂, Te₂ at 1.2 Å, Ta₂ at 2.1 Å", "on_the_relaxed_bare_face": "each element's outermost atom lies at a depth of 0.0 Å for Te and 2.2 Å for Ta", "bare_work_function_eV": 4.86}, "film": {"formula": "C", "space_group": "P6_3/mmc", "lattice_lengths_A": [2.456, 2.456, 6.64], "face": "(0001)", "cells_in_the_ending": 1, "outer_planes_before_relaxing": "C₂, C₂ at 3.3 Å", "note": "The lattice lengths are the unstrained crystal's, and the bare levels the strained film's.", "bare_work_function_eV": 4.37}, "fit": "17 cells of C(0001) on 2 of TaTe₄(100), with [5-4-10] along [010], in 90.0 Å² and 176 atoms; the film is strained by +2.4% and −1.1% in the plane and +0.3% along its normal", "values": {"work_of_separation_J_per_m2": 0.27, "shortest_distance_across_A": 3.54, "contact_potential_eV": -0.49}, "standard_errors": {}, "definitions": {"work_of_separation_J_per_m2": "The energy to part the interface into two relaxed slabs, with the film still strained.", "shortest_distance_across_A": "The shortest distance between an atom of the substrate and one of the film.", "contact_potential_eV": "The film's work function less the substrate's, on the bare faces that join."}, "search": ["the learned potential PET-MAD, with D3's dispersion, relaxed 32 placings, and has a work of separation of 0.18 J/m² for this one", "TaTe₄ ends, before relaxing and in one cell of its face, in Te₂, Te₂ at 1.2 Å, Ta₂ at 2.1 Å", "C ends, before relaxing and in one cell of its face, in C₂, C₂ at 3.3 Å"], "other_endings": [], "bonding": "shortest distance across 3.54 Å (C–Te, the film's atom first); contacts within 1.17 times their covalent radii and 0.7 Å of both atoms' shortest: none", "structure": {"cell_A": [[6.552, 0.0, 0.0], [0.0, 13.731, 0.0], [0.0, 0.0, 38.4]], "symbols": "Te Te Te Te Ta Ta Te Te Te Te Te Te Te Te Ta Ta Te Te Te Te Te Te Te Te Ta Ta Te Te Te Te Te Te Te Te Ta Ta Te Te Te Te C C C C C C C C C C C C C C C C C C C C C C C C C C C C C C C C C C C C C C C C C C C C C C C C C C C C C C C C C C C C C C C C C C C C C C C C C C C C C C C C C C C C C C C C C C C C C C C C C C C C C C C C C C C C C C C C C C C C C C C C C C C C C C C C C C C C C C C C", "substrate_atoms": 40, "positions_from_the_learned_potential_A": [[5.92, 0.0, 6.88], [0.63, 3.44, 6.88], [2.08, 0.0, 7.99], [4.46, 3.44, 7.99], [6.55, 5.16, 9.08], [6.55, 1.72, 9.08], [4.4, 0.01, 9.96], [2.15, 3.44, 9.95], [1.02, 0.0, 11.18], [5.52, 3.44, 11.18], [5.56, 13.72, 13.26], [0.99, 3.42, 13.26], [2.17, 13.72, 14.51], [4.38, 3.42, 14.51], [0.0, 5.14, 15.37], [0.0, 1.71, 15.37], [4.48, 13.71, 16.49], [2.08, 3.42, 16.48], [0.67, 13.71, 17.54], [5.89, 3.42, 17.55], [5.92, 6.87, 6.88], [0.63, 10.3, 6.88], [2.08, 6.87, 7.99], [4.46, 10.3, 7.99], [6.55, 12.02, 9.08], [6.55, 8.59, 9.08], [4.4, 6.87, 9.96], [2.15, 10.31, 9.95], [1.02, 6.87, 11.18], [5.52, 10.3, 11.18], [5.56, 6.85, 13.26], [0.99, 10.28, 13.25], [2.16, 6.85, 14.51], [4.38, 10.28, 14.51], [0.01, 12.0, 15.36], [6.55, 8.57, 15.37], [4.47, 6.85, 16.48], [2.08, 10.28, 16.48], [0.65, 6.85, 17.55], [5.89, 10.28, 17.54], [0.73, 8.07, 31.52], [2.14, 8.34, 31.52], [0.8, 8.03, 28.0], [1.31, 9.38, 28.0], [0.72, 8.11, 24.52], [2.13, 8.38, 24.52], [0.74, 8.09, 21.05], [1.26, 9.44, 21.05], [2.66, 9.68, 31.52], [4.07, 9.96, 31.52], [2.72, 9.65, 28.0], [3.24, 10.99, 28.0], [2.65, 9.72, 24.52], [4.06, 10.0, 24.52], [2.67, 9.71, 21.04], [3.18, 11.05, 21.04], [4.97, 8.88, 31.52], [6.38, 9.15, 31.52], [5.03, 8.84, 28.0], [5.55, 10.18, 28.0], [4.96, 8.92, 24.52], [6.37, 9.19, 24.52], [4.98, 8.9, 21.05], [5.5, 10.24, 21.07], [2.27, 12.11, 31.52], [3.68, 12.38, 31.52], [2.34, 12.07, 28.0], [2.85, 13.41, 28.0], [2.26, 12.15, 24.52], [3.67, 12.42, 24.52], [2.28, 12.13, 21.04], [2.8, 13.48, 21.04], [4.58, 11.3, 31.52], [5.99, 11.57, 31.52], [4.65, 11.26, 28.0], [5.17, 12.61, 28.0], [4.58, 11.34, 24.52], [5.99, 11.61, 24.52], [4.59, 11.32, 21.05], [5.11, 12.67, 21.05], [0.34, 10.49, 31.52], [1.75, 10.76, 31.52], [0.41, 10.46, 28.0], [0.93, 11.8, 28.0], [0.34, 10.53, 24.52], [1.75, 10.8, 24.52], [0.36, 10.52, 21.06], [0.87, 11.86, 21.05], [1.88, 0.8, 31.52], [3.29, 1.07, 31.52], [1.95, 0.76, 28.0], [2.47, 2.11, 28.0], [1.88, 0.84, 24.52], [3.29, 1.11, 24.52], [1.9, 0.83, 21.05], [2.41, 2.17, 21.04], [4.2, 13.72, 31.52], [5.61, 0.26, 31.52], [4.26, 13.69, 28.0], [4.78, 1.3, 28.0], [4.19, 0.03, 24.52], [5.6, 0.3, 24.52], [4.21, 0.02, 21.04], [4.73, 1.36, 21.04], [6.51, 12.91, 31.52], [1.37, 13.19, 31.52], [0.02, 12.88, 28.0], [0.54, 0.49, 28.0], [6.5, 12.96, 24.52], [1.36, 13.23, 24.52], [6.52, 12.94, 21.05], [0.49, 0.55, 21.06], [1.5, 3.22, 31.52], [2.91, 3.49, 31.52], [1.57, 3.19, 28.0], [2.08, 4.53, 28.0], [1.49, 3.26, 24.52], [2.9, 3.53, 24.52], [1.51, 3.25, 21.05], [2.02, 4.59, 21.05], [3.81, 2.41, 31.52], [5.22, 2.69, 31.52], [3.88, 2.38, 28.0], [4.4, 3.72, 28.0], [3.81, 2.46, 24.52], [5.22, 2.73, 24.52], [3.82, 2.44, 21.04], [4.34, 3.78, 21.05], [6.12, 1.61, 31.52], [0.98, 1.88, 31.52], [6.19, 1.57, 28.0], [0.16, 2.91, 28.0], [6.12, 1.64, 24.52], [0.97, 1.92, 24.52], [6.14, 1.63, 21.05], [0.1, 2.97, 21.06], [1.11, 5.64, 31.52], [2.52, 5.92, 31.52], [1.18, 5.61, 28.0], [1.7, 6.95, 28.0], [1.11, 5.69, 24.52], [2.52, 5.96, 24.52], [1.12, 5.67, 21.05], [1.64, 7.01, 21.05], [3.43, 4.84, 31.52], [4.84, 5.11, 31.52], [3.49, 4.8, 28.0], [4.01, 6.14, 28.0], [3.42, 4.88, 24.52], [4.83, 5.15, 24.52], [3.43, 4.87, 21.04], [3.95, 6.21, 21.04], [5.74, 4.03, 31.52], [0.6, 4.3, 31.52], [5.81, 4.0, 28.0], [6.32, 5.34, 28.0], [5.73, 4.07, 24.52], [0.59, 4.35, 24.52], [5.75, 4.06, 21.06], [6.26, 5.4, 21.05], [3.04, 7.26, 31.52], [4.45, 7.53, 31.52], [3.11, 7.23, 28.0], [3.62, 8.57, 28.0], [3.03, 7.3, 24.52], [4.44, 7.57, 24.52], [3.05, 7.29, 21.05], [3.57, 8.63, 21.05], [5.35, 6.45, 31.52], [0.21, 6.73, 31.52], [5.42, 6.42, 28.0], [5.94, 7.76, 28.0], [5.35, 6.49, 24.52], [0.2, 6.77, 24.52], [5.36, 6.48, 21.04], [5.88, 7.82, 21.05]], "relaxed_positions_A": [[5.92, 0.0, 6.88], [0.63, 3.44, 6.88], [2.08, 0.0, 7.99], [4.46, 3.44, 7.99], [6.55, 5.16, 9.08], [6.55, 1.72, 9.08], [4.4, 0.01, 9.96], [2.15, 3.44, 9.95], [1.02, 0.0, 11.18], [5.52, 3.44, 11.18], [5.57, 13.74, 13.3], [0.98, 3.43, 13.3], [2.18, 13.73, 14.55], [4.37, 3.43, 14.55], [-0.0, 5.15, 15.42], [-0.0, 1.72, 15.42], [4.48, 13.73, 16.53], [2.07, 3.43, 16.54], [0.67, 13.73, 17.59], [5.88, 3.43, 17.59], [5.92, 6.87, 6.88], [0.63, 10.3, 6.88], [2.08, 6.87, 7.99], [4.46, 10.3, 7.99], [6.55, 12.02, 9.08], [6.55, 8.59, 9.08], [4.4, 6.87, 9.96], [2.15, 10.31, 9.95], [1.02, 6.87, 11.18], [5.52, 10.3, 11.18], [5.57, 6.87, 13.3], [0.98, 10.3, 13.3], [2.17, 6.87, 14.55], [4.37, 10.3, 14.55], [-0.0, 12.01, 15.41], [6.55, 8.58, 15.41], [4.48, 6.87, 16.53], [2.07, 10.3, 16.53], [0.66, 6.87, 17.59], [5.88, 10.3, 17.59], [0.71, 8.12, 31.32], [2.12, 8.39, 31.32], [0.78, 8.09, 27.8], [1.29, 9.43, 27.8], [0.69, 8.13, 24.46], [2.1, 8.4, 24.46], [0.75, 8.11, 21.1], [1.26, 9.45, 21.1], [2.64, 9.74, 31.32], [4.05, 10.01, 31.32], [2.7, 9.7, 27.8], [3.22, 11.04, 27.8], [2.62, 9.74, 24.46], [4.03, 10.02, 24.45], [2.67, 9.73, 21.09], [3.19, 11.07, 21.08], [4.95, 8.93, 31.32], [6.36, 9.2, 31.32], [5.02, 8.89, 27.8], [5.53, 10.24, 27.8], [4.93, 8.93, 24.45], [6.34, 9.21, 24.45], [4.99, 8.92, 21.09], [5.5, 10.26, 21.11], [2.25, 12.16, 31.32], [3.66, 12.43, 31.32], [2.32, 12.13, 27.8], [2.84, 13.47, 27.8], [2.23, 12.16, 24.46], [3.64, 12.44, 24.46], [2.29, 12.15, 21.08], [2.8, 13.49, 21.08], [4.56, 11.35, 31.32], [5.97, 11.62, 31.32], [4.63, 11.32, 27.8], [5.15, 12.66, 27.8], [4.54, 11.36, 24.46], [5.95, 11.63, 24.46], [4.6, 11.34, 21.09], [5.12, 12.68, 21.09], [0.32, 10.54, 31.32], [1.73, 10.82, 31.32], [0.39, 10.51, 27.8], [0.91, 11.85, 27.8], [0.3, 10.55, 24.46], [1.71, 10.82, 24.45], [0.36, 10.53, 21.1], [0.88, 11.87, 21.1], [1.87, 0.85, 31.32], [3.28, 1.12, 31.32], [1.93, 0.82, 27.8], [2.45, 2.16, 27.8], [1.85, 0.86, 24.46], [3.26, 1.13, 24.46], [1.9, 0.84, 21.09], [2.42, 2.18, 21.08], [4.18, 13.77, 31.32], [5.59, 0.32, 31.32], [4.25, 13.74, 27.8], [4.76, 1.35, 27.8], [4.16, 0.05, 24.46], [5.57, 0.32, 24.45], [4.21, 0.03, 21.08], [4.73, 1.37, 21.08], [6.49, 12.97, 31.32], [1.35, 13.24, 31.32], [0.01, 12.93, 27.8], [0.52, 0.54, 27.8], [6.47, 12.97, 24.46], [1.33, 13.25, 24.46], [6.53, 12.96, 21.1], [0.49, 0.57, 21.1], [1.48, 3.27, 31.32], [2.89, 3.55, 31.32], [1.55, 3.24, 27.8], [2.06, 4.58, 27.8], [1.46, 3.28, 24.46], [2.87, 3.55, 24.46], [1.52, 3.27, 21.09], [2.03, 4.61, 21.09], [3.79, 2.47, 31.32], [5.2, 2.74, 31.32], [3.86, 2.43, 27.8], [4.38, 3.77, 27.8], [3.77, 2.47, 24.46], [5.18, 2.75, 24.46], [3.83, 2.46, 21.08], [4.35, 3.8, 21.09], [6.11, 1.66, 31.32], [0.96, 1.93, 31.32], [6.17, 1.62, 27.8], [0.14, 2.97, 27.8], [6.08, 1.66, 24.46], [0.94, 1.94, 24.46], [6.14, 1.65, 21.1], [0.11, 2.99, 21.1], [1.1, 5.7, 31.32], [2.5, 5.97, 31.32], [1.16, 5.66, 27.8], [1.68, 7.01, 27.8], [1.07, 5.7, 24.46], [2.48, 5.98, 24.45], [1.13, 5.69, 21.09], [1.65, 7.03, 21.1], [3.41, 4.89, 31.32], [4.82, 5.16, 31.32], [3.47, 4.86, 27.8], [3.99, 6.2, 27.8], [3.39, 4.9, 24.46], [4.8, 5.17, 24.46], [3.44, 4.88, 21.09], [3.96, 6.22, 21.09], [5.72, 4.08, 31.32], [0.58, 4.36, 31.32], [5.79, 4.05, 27.8], [6.3, 5.39, 27.8], [5.7, 4.09, 24.45], [0.56, 4.36, 24.46], [5.76, 4.07, 21.1], [6.27, 5.41, 21.1], [3.02, 7.31, 31.32], [4.43, 7.59, 31.32], [3.09, 7.28, 27.8], [3.61, 8.62, 27.8], [3.0, 7.32, 24.45], [4.41, 7.59, 24.45], [3.06, 7.3, 21.09], [3.57, 8.65, 21.09], [5.33, 6.5, 31.32], [0.19, 6.78, 31.32], [5.4, 6.47, 27.8], [5.92, 7.81, 27.8], [5.31, 6.51, 24.46], [0.17, 6.78, 24.46], [5.37, 6.49, 21.1], [5.89, 7.83, 21.09]], "largest_force_eV_per_A": 0.141}, "notes_on_the_results": {"warnings": ["C has few states at its Fermi level, which its faces, strain or doping can therefore move, and it's calculated without spin–orbit coupling."]}, "run_times": ["structure search with the learned potential PET-MAD and D3 (176 atoms): 691 s on 16 vCPUs (Intel Xeon).", "r²SCAN+rVV10 relaxation of a slab in our DFT code, 3 runs (40 to 176 atoms): 72 to 844 s each on 16 vCPUs (AMD EPYC).", "r²SCAN+rVV10 single point of a slab in our DFT code (176 atoms): 199 s on 60 vCPUs (AMD EPYC).", "r²SCAN+rVV10 single point of a slab in our DFT code, 2 runs (40 to 136 atoms): 103 to 205 s each on 16 vCPUs (AMD EPYC)."]}